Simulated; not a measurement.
{"formula": "EuMnO3", "space_group": "Pnma", "property": "relaxed structure and ground state", "method": {"name": "optB86b-vdW", "program": "VASP 6.6.1", "in_general": "The crystal is relaxed with density functional theory in VASP, a plane-wave PAW code, using optB86b-vdW, a nonlocal van der Waals functional, with spin. DFT starts from a learned potential's guess (PET-MAD or PET-OMat) where that lies near the starting structure, and from the starting structure too where the guess goes far. A few collinear magnetic orders are tried wherever a moment survives, and the relaxation keeps the starting symmetry unless such an order lowers it. All this is at 0 K, for perfectly ordered crystals, without zero-point energy, spin–orbit coupling or a Hubbard U. VASP gives the energies, forces and stresses, and our own optimiser moves the atoms and the cell, with the stress corrected for the finite cutoff.", "caveats": ["This functional's exchange is a GGA's, which makes a magnetic insulator's gap far too narrow, or closes it. In our test rev-vdW-DF2 gave NiCl₂ 1.0 eV, where HSE06 gave 4.2.", "The ground state's runs didn't search the filling of the open d or f shell, so a state of lower energy, perhaps with a gap, may have been missed."]}, "notes": ["Eu's 4f electrons are in the valence. Functionals often place such levels poorly, and we haven't tested optB86b-vdW on them.", "This functional's exchange is a GGA's, which makes a magnetic insulator's gap far too narrow, or closes it. In our test rev-vdW-DF2 gave NiCl₂ 1.0 eV, where HSE06 gave 4.2."], "caution": "Some of these results are doubtful; see the notes after them.", "values": {"volume_Å3_per_atom": 11.07, "density_g_per_cm3": 7.65, "formation_energy_eV_per_atom": -2.639, "band_gap_eV": 0.0, "magnetic_order": "ferrimagnetic", "net_spin_moment_μB_per_formula_unit": 3.16, "largest_atomic_spin_moment_μB": 6.28}, "structure": {"cell": {"a": 5.394, "b": 7.619, "c": 5.388}, "sites": [["Eu", "4c", 0.0325, 0.25, 0.4942], ["Mn", "4a", 0, 0, 0], ["O", "4c", 0.4922, 0.25, 0.5632], ["O", "8d", 0.2174, 0.5334, 0.7175]], "relaxed_in": "optB86b-vdW", "starting_structure": "a measured one from the Crystallography Open Database", "before_relaxation": {"space_group": "Pnma", "cell": {"a": 5.866, "b": 7.448, "c": 5.34}, "sites": [["Eu", "4c", 0.0759, 0.25, 0.4841], ["Mn", "4a", 0, 0, 0], ["O", "4c", 0.47, 0.25, 0.6], ["O", "8d", 0.1746, 0.5487, 0.7065]]}}, "measured": ["Measured at an unlisted temperature: a = 5.866 Å, b = 7.448 Å and c = 5.340 Å (Mori et al., Materials Letters 54, 238, 2002; COD 1531803). The relaxed volume is 5.1% smaller. In the measured cell, the relaxed fractional coordinates put every atom within 0.29 Å of its measured place. One Eu atom's 8 nearest O in the measured crystal lie at a mean of 2.46 Å, and in the relaxed one the same atoms lie at a mean of 2.53 Å. Either the calculation or the measurement may be at fault, since published coordinates are often much less sure than the cell."], "notes_on_the_results": {"notes": ["Relaxed EuMnO₃: space group Pnma, 20 atoms in the primitive cell, 11.07 Å³ per atom, 7.65 g/cm³", "Neighbours: Eu has 10 O at 2.39 to 3.01 Å [2 more O at 3.16 Å]. Mn has 6 O at 1.94 Å [MnO₆ octahedron]. O1 has 2 Mn at 1.94 Å (160° apart) and 4 Eu (2 at 2.39 to 2.51 and 2 at 2.94 to 3.01 Å). O2 has 2 Mn at 1.94 Å (159° apart) and 3 Eu (1 at 2.42, 1 at 2.60 and 1 at 2.67 Å). The shortest Eu–Mn distance is 3.16 Å, Eu–Eu 3.77 Å and Mn–Mn 3.81 Å.", "DFT ends in this structure both from the starting structure and from a learned potential's guess.", "Formation energy: −2.639 eV per atom, from bcc Eu (space group Im-3m, antiferromagnetic in optB86b-vdW), antiferromagnetic γ-Mn (space group I4/mmm, not its usual form) and O₂ molecules.", "A moment of about 6 μB marks Eu as trivalent, or nearly so. The real trivalent ion has no moment in its ground state, since its orbital moment, which is left out here, cancels its spin. Functionals also tend to put its one empty majority-spin 4f level too low, which can make a gap far too narrow.", "Magnetism: ferrimagnetic, with a net moment of 3.16 μB per formula unit (μ₀M = 0.665 T). Spins are opposed in all of the Eu–Mn pairs at 3.16 Å and in all at 3.28 Å. The pairs of Mn spins that O bridges at over 140° are Mn–O–Mn at 3.81 Å (159 to 160°). The moments within atomic spheres, whose radii are about 0.4 of each atom's shortest bond and so grow with it, are Eu 6.28, Mn −2.68, O1 −0.08, O2 −0.08 μB.", "This is the lowest state found from 32 collinear starts (ten more did not converge). On the structure relaxed from parallel spins, rougher runs with fewer k-points give the states these energies in meV per Eu or Mn atom, by the share of pairs that are opposed: this order (none of Mn–Mn at 3.83 Å, none of Eu–Eu at 3.78 Å, none at 3.85 Å and all of Eu–Mn at 3.18 Å), −29; none of Mn–Mn at 3.83 Å, all of Eu–Eu at 3.78 Å, all at 3.85 Å and half of Eu–Mn at 3.18 Å, −10.6; none of Mn–Mn at 3.83 Å, none of Eu–Eu at 3.78 Å, all at 3.85 Å and half of Eu–Mn at 3.18 Å, −6.8; parallel, 0; all of Mn–Mn at 3.83 Å, none of Eu–Eu at 3.78 Å, none at 3.85 Å and half of Eu–Mn at 3.18 Å, +33. With each relaxed and with the full k-points, this state lies 31 meV per Eu or Mn atom below parallel spins. The list leaves out further states, from −6.1 up.", "Band gap (optB86b-vdW): none, so it is a metal. The density of states at the Fermi level, averaged over about 0.1 eV, is 1.38 per eV per atom. Its spin polarisation is 76%, in favour of the majority spin."], "on_the_method": {"caveats": ["A moment of about 6 μB marks Eu as trivalent, or nearly so. The real trivalent ion has no moment in its ground state, since its orbital moment, which is left out here, cancels its spin. Functionals also tend to put its one empty majority-spin 4f level too low, which can make a gap far too narrow."]}}, "run_times": {"this_calculation": ["VASP, optB86b-vdW single point, 37 runs (spin-polarised): from 2.9 min (20 atoms, 24 k-points, light settings) to 75 min (40 atoms, 32 k-points, light settings) on 32 vCPUs, summing to 12 h.", "The learned potential PET-OMat, finite-difference Hessian to precondition DFT's relaxation, 8 runs (20 atoms): 8 to 15 s each on 4 vCPUs, summing to 93 s.", "VASP, optB86b-vdW relaxation, 8 runs (20 atoms, spin-polarised): from 13 min (36 k-points, 3 steps) to 52 min (96 k-points, 10 steps) on 32 vCPUs, summing to 4.0 h.", "VASP, optB86b-vdW single point, with its SCF unconverged, 20 runs (20 atoms, 72 k-points, spin-polarised, light settings): 57 min to 1.9 h each on 32 vCPUs, summing to 27 h.", "VASP, check of an input that wasn't run, unfinished, 10 runs: 1 to 4 s each on 32 vCPUs, summing to 20 s.", "VASP, optB86b-vdW single point with band energies (20 atoms, 216 k-points, bands at 126 k-points, spin-polarised): 29 min on 32 vCPUs (Intel Xeon).", "Together these used 1389 vCPU-hours."]}}